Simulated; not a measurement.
{"material": "amorphous Hf₇₄Ti₂₆ oxide", "family": "amorphous high-κ oxides", "design": {"base": "Hf", "second": "Ti", "second_percent": 26, "third": null, "third_percent": 0, "fourth": null, "fourth_percent": 0, "nitrogen": 0}, "nominal_atomic_percent": {"Hf": 24.67, "O": 66.67, "Ti": 8.67}, "method": "One cell of this glass, which learned potentials quenched from the melt and DFT then relaxed. One cell's values scatter about the glass's. Springs kept the hot anions from pairing. So fast a quench leaves more disorder than a real glass has, and the composition may really crystallise or unmix. VASP then calculated the cells in r²SCAN+rVV10 at one k-point, without spin. A cell counts as relaxed if no force is over 0.15 eV/Å. A learned potential proposes how the ions follow a strain or a field, and directions in which it slides are pinned. That can leave one cell's modulus a fifth too high. The moduli are Voigt's averages, an upper bound. Neighbours are counted within 1.32 times the cation's usual distance to its three nearest anions, and their means are over the cations. The mean bond length averages each kind of bond's median. The formation energy is from the elements' crystals and molecules, whose runs had their own cutoff and k-meshes, with no correction. The electrons' responses are plain r²SCAN's. The spectrum is of independent electrons on a finer mesh, with the empty bands raised by HSE06's shift. Tauc's line is fitted where α is 30,000 to 200,000 per cm, and no gap is given where it ends well below the cells' lowest transitions. The index is at 633 nm, from ε∞ in a finite field, with that spectrum's dispersion.", "check_against_measurements": {"summary": "Against measurements on dense films and bulk glasses of oxides and oxynitrides, this method's mean error, and its root-mean-square error in a change, were: density 1% low and 5% (45 cases); Young's modulus 18% low and 21% (29 cases); index 1% high and 3% (34 cases); dielectric constant κ 3% low and 37% (76 cases); Tauc gap 13% low and 23% (31 cases, and 1 with no value). Over amorphous materials of all sorts, they were 1% high and 2% for 50 bond lengths, and 1% high and 13% for 53 coordination numbers. No formation energy or thermal conductivity was compared.", "properties": {"density": {"bar": "met", "least_change_taken_as_resolved": "12%"}, "Young's modulus": {"bar": "missed, with an error in a change of 21% (23% among films), against a bar of 11% and 64% for predicting no change", "least_change_taken_as_resolved": "26%"}, "refractive index": {"bar": "missed, with an error in a change of 4.1% among films, against a bar of 3.5% and 19% for predicting no change", "least_change_taken_as_resolved": "7%"}, "dielectric constant κ": {"bar": "missed, with an error in a change of 37% (45% among films), against a bar of 15% and 90% for predicting no change", "least_change_taken_as_resolved": "57%"}, "Tauc gap": {"bar": "missed, with an error in a change of 23%, against a bar of 9% and 39% for predicting no change", "least_change_taken_as_resolved": "26%"}, "mean bond length": {"bar": "missed, with an error in a change of 2.7% among films, against a bar of 2% and 22% for predicting no change", "least_change_taken_as_resolved": "4%"}, "mean coordination number": {"bar": "missed, with an error in a change of 13% (15% among films), against a bar of 10% and 69% for predicting no change", "least_change_taken_as_resolved": "17%"}}}, "atoms_in_the_cell": {"Hf": 25, "O": 66, "Ti": 8}, "density_g_per_cm3": 8.143, "youngs_modulus_gpa": 141.674, "mean_coordination": 6.303, "mean_bond_length_angstrom": 2.074, "formation_energy_ev_per_atom": -3.636, "static_dielectric_constant": 19.837, "refractive_index": 2.158, "tauc_gap_ev": 4.284, "bulk_modulus_gpa": 125.983, "shear_modulus_gpa": 53.968, "electronic_dielectric_constant": 4.486, "hse06_gap_between_levels_at_gamma_ev": 4.218, "failures": [], "structure_from_the_learned_potential": {"cubic_cell_side_angstrom": 10.665, "positions_angstrom": {"Hf": [[5.245, 4.207, 2.832], [2.925, 2.818, 0.498], [3.295, 4.068, 7.83], [6.892, 8.961, 7.969], [4.881, 6.863, 5.177], [0.833, 8.744, 9.736], [1.146, 1.419, 8.275], [5.307, 1.179, 8.363], [3.502, 9.41, 3.886], [3.871, 1.545, 5.257], [9.614, 6.221, 9.407], [0.628, 0.604, 4.754], [9.96, 5.639, 3.989], [9.833, 3.414, 6.678], [8.138, 4.008, 0.719], [7.659, 8.915, 4.462], [7.954, 6.147, 6.448], [0.028, 8.784, 2.798], [0.647, 4.995, 1.371], [0.657, 0.84, 1.287], [5.864, 6.187, 10.227], [8.804, 0.831, 9.522], [3.089, 9.605, 7.289], [10.168, 8.946, 6.858], [4.782, 0.545, 1.503]], "O": [[7.766, 5.557, 9.958], [2.659, 10.576, 5.404], [8.524, 7.614, 7.77], [0.956, 6.709, 10.619], [1.543, 8.328, 6.422], [0.454, 6.892, 2.764], [3.583, 7.408, 3.53], [6.1, 5.299, 6.183], [10.056, 4.57, 10.52], [3.381, 6.0, 6.44], [3.425, 1.084, 7.348], [1.212, 3.107, 6.877], [7.292, 0.664, 7.984], [9.269, 7.889, 10.635], [7.445, 9.706, 9.791], [0.209, 1.233, 10.071], [4.176, 6.838, 0.647], [10.167, 0.791, 2.968], [1.971, 10.246, 8.924], [9.552, 1.719, 5.418], [4.115, 8.629, 5.751], [9.072, 0.148, 0.828], [0.764, 4.345, 3.422], [4.245, 5.237, 9.278], [0.694, 9.419, 0.954], [7.877, 2.564, 2.239], [6.23, 4.662, 1.082], [8.948, 7.219, 4.985], [5.774, 1.334, 6.093], [8.816, 4.639, 5.253], [2.542, 2.75, 9.19], [1.83, 5.368, 8.467], [1.057, 2.902, 1.304], [5.711, 6.117, 3.381], [9.231, 5.051, 2.229], [5.847, 8.65, 3.691], [5.837, 3.172, 4.364], [5.224, 3.198, 7.956], [3.401, 4.631, 3.611], [4.47, 2.651, 1.79], [2.652, 0.884, 1.089], [1.62, 9.993, 3.264], [5.006, 9.813, 7.996], [2.017, 2.209, 4.398], [6.024, 7.366, 8.701], [10.006, 9.765, 8.713], [8.641, 8.842, 2.623], [3.751, 3.477, 5.918], [2.552, 4.828, 0.687], [4.441, 0.561, 3.591], [2.704, 7.854, 8.94], [4.819, 1.233, 10.249], [9.253, 5.086, 7.719], [0.563, 0.13, 6.736], [10.243, 9.421, 4.746], [7.684, 2.895, 6.647], [7.957, 2.458, 10.191], [6.617, 7.774, 5.985], [7.597, 0.322, 4.244], [9.801, 2.005, 8.077], [6.575, 7.698, 0.977], [0.823, 5.525, 5.646], [8.215, 9.791, 6.356], [6.703, 10.65, 1.663], [0.214, 7.377, 8.165], [4.154, 9.291, 1.835]], "Ti": [[2.779, 6.312, 9.989], [2.109, 4.086, 4.673], [1.672, 6.549, 6.963], [8.181, 0.868, 2.435], [7.813, 1.058, 6.004], [6.01, 3.433, 6.199], [7.971, 8.934, 0.717], [4.99, 7.623, 2.182]]}}, "structure_relaxed_by_dft": {"cubic_cell_side_angstrom": 10.637, "positions_angstrom": {"Hf": [[5.235, 4.19, 2.822], [2.95, 2.792, 0.468], [3.291, 4.082, 7.804], [6.872, 8.933, 7.933], [4.861, 6.84, 5.171], [0.82, 8.726, 9.724], [1.143, 1.421, 8.25], [5.296, 1.185, 8.348], [3.482, 9.378, 3.881], [3.863, 1.537, 5.245], [9.606, 6.194, 9.374], [0.625, 0.607, 4.744], [9.929, 5.626, 3.967], [9.806, 3.408, 6.649], [8.117, 4.0, 0.702], [7.65, 8.891, 4.448], [7.938, 6.138, 6.436], [0.024, 8.763, 2.783], [0.661, 4.957, 1.362], [0.657, 0.854, 1.295], [5.857, 6.166, 10.198], [8.791, 0.823, 9.494], [3.083, 9.58, 7.281], [10.14, 8.928, 6.831], [4.758, 0.54, 1.51]], "O": [[7.76, 5.547, 9.929], [2.65, 10.545, 5.396], [8.516, 7.596, 7.757], [0.961, 6.682, 10.597], [1.542, 8.307, 6.387], [0.451, 6.873, 2.749], [3.572, 7.376, 3.53], [6.082, 5.288, 6.168], [10.038, 4.539, 10.482], [3.368, 5.978, 6.433], [3.414, 1.079, 7.339], [1.208, 3.097, 6.813], [7.286, 0.669, 7.96], [9.27, 7.881, 10.591], [7.422, 9.681, 9.761], [0.208, 1.223, 10.046], [4.167, 6.826, 0.646], [10.124, 0.794, 2.966], [1.95, 10.217, 8.896], [9.523, 1.708, 5.407], [4.109, 8.604, 5.744], [9.052, 0.13, 0.83], [0.758, 4.321, 3.416], [4.235, 5.223, 9.256], [0.702, 9.395, 0.958], [7.832, 2.57, 2.245], [6.202, 4.646, 1.063], [8.935, 7.206, 4.978], [5.752, 1.321, 6.098], [8.783, 4.632, 5.234], [2.511, 2.759, 9.145], [1.811, 5.362, 8.449], [1.067, 2.888, 1.296], [5.707, 6.097, 3.384], [9.215, 5.017, 2.209], [5.827, 8.63, 3.68], [5.804, 3.141, 4.353], [5.214, 3.193, 7.941], [3.4, 4.611, 3.614], [4.455, 2.63, 1.814], [2.647, 0.871, 1.094], [1.607, 9.977, 3.259], [4.997, 9.793, 7.995], [2.02, 2.194, 4.369], [6.021, 7.321, 8.646], [9.971, 9.752, 8.687], [8.613, 8.809, 2.612], [3.753, 3.464, 5.911], [2.572, 4.798, 0.687], [4.429, 0.551, 3.579], [2.701, 7.841, 8.926], [4.753, 1.304, 10.23], [9.23, 5.071, 7.697], [0.561, 0.13, 6.714], [10.203, 9.402, 4.728], [7.659, 2.888, 6.62], [7.921, 2.442, 10.162], [6.607, 7.758, 5.963], [7.571, 0.323, 4.232], [9.778, 2.014, 8.057], [6.566, 7.664, 0.966], [0.805, 5.508, 5.63], [8.19, 9.755, 6.337], [6.682, 10.62, 1.645], [0.226, 7.371, 8.138], [4.13, 9.257, 1.829]], "Ti": [[2.777, 6.302, 9.98], [2.094, 4.063, 4.668], [1.651, 6.535, 6.946], [8.148, 0.871, 2.429], [7.785, 1.061, 5.995], [5.981, 3.435, 6.179], [7.955, 8.909, 0.707], [4.987, 7.605, 2.182]]}}, "run_times": ["melt and quench on the learned potential PET-MAD-S 1.6 (with VASP's single points, to correct its pressure), 5 runs (102 atoms): 5,267 to 8,863 s each on 4 vCPUs (Intel Xeon).", "r²SCAN+rVV10 relaxation in VASP, 6 runs (99 to 102 atoms): 374 to 1,649 s each on 16 vCPUs (AMD EPYC, Intel Xeon).", "r²SCAN response to a field in VASP, 4 runs (99 to 102 atoms): 956 to 2,275 s each on 16 vCPUs (AMD EPYC, Intel Xeon).", "r²SCAN+rVV10 force constants in VASP, 4 runs (99 to 102 atoms): 654 to 2,496 s each on 16 vCPUs (AMD EPYC, Intel Xeon).", "r²SCAN+rVV10 elastic constants in VASP, 6 runs (99 to 102 atoms): 1,100 to 1,290 s each on 16 vCPUs (AMD EPYC, Intel Xeon).", "HSE06 levels in VASP, 4 runs (99 to 102 atoms): 281 to 461 s each on 16 vCPUs (AMD EPYC).", "r²SCAN optical spectrum in VASP, 4 runs (99 to 102 atoms): 644 to 1,222 s each on 16 vCPUs (AMD EPYC).", "melt and quench on the learned potential PET-MAD-S 1.6 (99 atoms): 8,098 s on 4 vCPUs (AMD EPYC)."]}